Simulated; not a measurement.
{"film": "amorphous In–Ga–Zn oxide (In:Ga:Zn = 4:1:1)", "defect": "one added H", "method": "Plane-wave PAW DFT in VASP 6.6.1, with the potentials In_d, Ga_d_GW, Zn, O and H, at 450 eV, in a periodic amorphous cell of about 72 metal atoms, made self-consistent at the one k-point (¼, ¼, ¼). Each run begins with a rough one in PBEsol, which in a charged cell gives a BRMIX warning, as it starts from neutral atoms. Every run is a single point at a structure that r²SCAN relaxed in our DFT code, in a cell that a learned potential had quenched. A defect's structure is a minimum from a search about one site. It needn't be the lowest there, nor its charge the stable one. The cell has one defect for about 100 O, and a uniform background cancels any charge. Its O are matched to the perfect film's by the least movement, which also names any vacant site, and a distance from the defect is from the nearest of that site and its H. r²SCAN and LAK are meta-GGAs, and HSE06 is a screened hybrid. A quadrupole coupling, as NMR sees it, is C_Q = eQV_zz/h, where V_zz is the largest principal value in size of the electric field gradient at the nucleus, with the atoms at rest and no spin. η is that tensor's asymmetry, from 0 to 1, and near 1 the sign of C_Q means little. Q is 2.85783 for ²H, −25.58 for ¹⁷O, 772 for ¹¹⁵In, 107 for ⁷¹Ga and 122 for ⁶⁷Zn, in mb (Pyykkö, Mol. Phys. 116, 1328, 2018), the last good to 8%. The cores are frozen, so their polarisation is left out. The atoms described are any H, any hydroxyl's O, the nearest metal to any H on metal and, where electrons are trapped, the nearby metal or pair of metals whose spheres gain most s electrons in r²SCAN. Beside an H, those must also match the metals that hold the electrons in our DFT code. If that leaves no O or no metal, the most changed one is added, which is that within 4 Å whose 1s level the defect moves most, up or down. In, Ga and Zn count as bonded to O within 2.65, 2.35 and 2.5 Å, and to H within 2.45, 2.2 and 2.25, and H to O within 1.3.", "film's_making": "The film is modelled by 7 cubic, periodic and stoichiometric cells of 174 atoms, with no surface and no hydrogen of their own. A learned potential cooled each from a melt, at 10 K/ps from 1,900 to 700 K, at no pressure. 1 more of this film's cells was dropped for beginning to crystallise. r²SCAN relaxed the cells to zero pressure, though a cube keeps a shear stress of about 1 GPa, and aged them: it put a vacancy (neutral, and +2) or a proton at each O, or a hydride beside each metal atom, relaxed, undid that and relaxed again, and kept any form that was over 0.04 eV lower with no O–O or metal–metal bond. A wider search can still find lower ones. A sputtered or ALD film isn't made so, and its structure may differ.", "known_errors": "Against PySCF's r²SCAN with all electrons in 11 small molecules, the gradients at In, Ga and Zn were on average 10 to 12% too small with the usual potentials, and 2 to 4% with semicore ones, which free the next s and p shells. With either they were about 4% too small at O, and 3% too large at H. In four cells of amorphous InGaZnO₄, semicore potentials raised In's by 10%, Ga's by 9% and Zn's by 4%. No value here is corrected for that. In five defects' cells with the usual potentials, a cutoff of 600 eV or four k-points moved an element's in r²SCAN by under 1% on average. No larger cell was tried, and no second code has repeated a film.", "lab_check": "Against seven measured couplings of Zn, Ga and O in crystalline oxides and hydroxides, r²SCAN's median miss was 20%, which misses our bar of 15%, LAK's 20% and HSE06's 18%. r²SCAN's were 20 to 26% too small at three Ga, 43% at the one Zn, and up to 17% too large at three O. With semicore potentials, which we tried afterwards, its median miss was 18%. We found none at In or H, or in a film.", "series": "Quadrupole couplings: added H atoms in amorphous In–Ga–Zn oxide (In:Ga:Zn = 4:1:1)", "cell": {"name": "cell 2, site 130", "atoms_with_no_defect": "In48 Ga12 Zn12 O102", "side_Å": 13.23, "film's_density_g/cm³": 6.37}, "charge": "−1", "hydrogen_is": "a hydroxyl", "atoms_within_4_Å_of_the_defect_or_described_below,_by_their_numbers_in_this_cell,_xyz_in_Å": "H 174: 0.00 0.00 0.00; O 156: 0.91 -0.33 0.03; In 23: -0.73 2.37 -0.18; O 108: -1.65 -1.60 0.99; Zn 67: 1.03 -2.33 -0.70; In 37: 1.75 -0.39 1.98; In 13: -1.25 0.14 -2.41; O 85: -0.65 -1.79 -2.00; In 36: 2.64 0.44 -1.30; O 107: 1.04 0.46 -2.78; O 112: -1.74 1.49 2.10; In 26: -3.03 -0.06 1.03; O 101: -3.00 -0.23 -1.16; O 130: 0.16 -0.76 3.35; In 46: -1.91 -2.86 -0.64; O 72: 2.26 -2.41 1.15; O 76: 2.51 -1.73 -1.84; O 80: 3.58 -0.06 0.55; O 128: 2.24 1.61 2.41; O 141: 0.47 3.67 1.24; O 168: 0.45 3.50 -1.72; In 16: -1.26 -2.29 2.97; O 86: -0.08 -3.91 -0.67", "about_this_form": ["In r²SCAN this form's highest filled level lies over the conduction edge or within 0.3 eV of it, so in a larger cell the band may take its electrons.", "Its H is bonded as at charge +1, and metals nearby trap the two further electrons. Except in Ga-rich films with no In, such forms nearly always lie over their site's form at +1 in HSE06, even with the Fermi level at the conduction edge."], "nuclei": [{"nucleus": "²H of atom 174", "is": "a hydroxyl's H", "neighbours_(and_how_many_O_each_metal_has)": "nearest O at 0.973 and 2.50 Å; its O has In at 2.12 Å (6 O), Zn at 2.13 Å (5 O), In at 2.31 Å (6 O)", "C_Q_MHz": {"r²SCAN": 0.276, "LAK": 0.275, "HSE06": 0.276}, "η": {"r²SCAN": 0.04, "LAK": 0.05, "HSE06": 0.05}}, {"nucleus": "¹⁷O of atom 156", "is": "a hydroxyl's O", "neighbours_(and_how_many_O_each_metal_has)": "In at 2.12 Å (6 O), Zn at 2.13 Å (5 O), In at 2.31 Å (6 O); H at 0.973 Å", "from_the_defect_Å": 0.97, "in_the_perfect_film": "In at 2.07 Å (5 O), In at 2.14 Å (6 O), In at 2.23 Å (6 O)", "moved_from_there_Å": 0.99, "in_the_perfect_film_in_r²SCAN": {"C_Q_MHz": 4.91, "η": 0.87}, "C_Q_MHz": {"r²SCAN": -5.86, "LAK": -6.03, "HSE06": -5.79}, "η": {"r²SCAN": 0.3, "LAK": 0.27, "HSE06": 0.34}}, {"nucleus": "¹¹⁵In of atom 23", "is": "a metal with a share of the trapped electrons", "neighbours": "O at 2.12, 2.25, 2.27 and 2.64 Å; nearest metal In at 3.19 Å", "from_the_defect_Å": 2.48, "in_the_perfect_film": "O at 2.07, 2.10, 2.14, 2.22 and 2.33 Å; nearest metal In at 3.14 Å", "moved_from_there_Å": 0.43, "s_electrons_gained_in_r²SCAN": 0.24, "in_the_perfect_film_in_r²SCAN": {"C_Q_MHz": -275, "η": 0.32}, "C_Q_MHz": {"r²SCAN": -325, "LAK": -340, "HSE06": -351}, "η": {"r²SCAN": 0.29, "LAK": 0.27, "HSE06": 0.28}}], "other_atoms_within_4_Å": {"columns": "the atom (and its neighbours), its distance from the defect in Å, C_Q in MHz in the perfect film in r²SCAN, the same here in r²SCAN, LAK and HSE06, and η here in r²SCAN", "rows": ["O 108 (In3) 2.50 3.97 3.76 3.46 3.98 0.24", "Zn 67 (5 O, was 4 O) 2.64 34.1 -23.7 -24.0 -24.6 0.29", "In 37 (6 O) 2.67 -157 136 134 143 0.86", "In 13 (5 O) 2.72 -356 -336 -334 -354 0.54", "O 85 (In2Zn2) 2.76 -1.28 -1.24 -1.07 -1.36 0.30", "In 36 (6 O) 2.97 160 -119 -117 -125 0.80", "O 107 (In4) 3.00 3.01 3.01 2.90 3.14 0.20", "O 112 (In3Ga) 3.11 -1.97 1.49 1.49 1.56 0.58", "In 26 (6 O) 3.20 183 194 191 202 0.81", "O 101 (In2Ga) 3.23 4.38 3.48 3.16 3.78 0.37", "O 130 (In3Zn) 3.44 3.34 2.65 2.51 2.81 0.67", "In 46 (5 O) 3.50 263 249 247 263 0.40", "O 72 (In2GaZn) 3.50 1.00 -2.13 -2.04 -2.25 0.34", "O 76 (In3Zn) 3.56 -0.91 -1.18 -1.13 -1.24 0.49", "O 80 (In4) 3.63 -1.79 2.28 2.08 2.41 0.97", "O 128 (In3, was In3Ga) 3.67 -3.58 5.11 4.77 5.38 0.58", "O 141 (In4) 3.90 -1.57 -1.92 -1.78 -2.13 0.30", "O 168 (In3Ga) 3.92 -1.98 -1.28 -1.24 1.37 0.95", "In 16 (6 O) 3.96 -122 140 138 145 0.96", "O 86 (In2Zn) 3.97 4.25 4.99 4.62 5.20 0.45"]}, "run_times": ["r²SCAN ground state, with core levels and field gradients, in VASP, 2 runs (174 to 175 atoms): 841 to 924 s each on 16 vCPUs (AMD EPYC).", "LAK ground state, with core levels and field gradients, in VASP (175 atoms): 624 s on 16 vCPUs (Intel Xeon).", "HSE06 ground state, with core levels and field gradients, in VASP (175 atoms): 3,833 s on 16 vCPUs (AMD EPYC)."]}